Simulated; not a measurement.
{"formula": "C3H12NNaO8P2", "space_group": "P-1", "property": "point defect", "of": {"defect": "F on O's site", "site": ["O", "2i", 0.3603, 0.2997, 0.9727]}, "method": {"name": "DD-RSH-CAM supercell at one k-point, with the atoms held where r²SCAN+rVV10 left them after a search in PBEsol, and corrected for its size", "program": "VASP 6.6.1, with our DFT code for the band gap and the permittivities, and pydefect 0.10.1 for the correction", "known_error": "Seventeen donors' levels were 0.19 eV from measured ones on average, but the six deeper than 0.1 eV were 0.4 off and the worst 1.7."}, "notes": ["Charges from +1 to −1 were calculated, in a supercell of 108 atoms whose images lie 9.7 Å apart. There, at one mean-value k-point, away from Γ, VASP relaxed twelve defect structures with PBEsol, and then, with r²SCAN+rVV10, the best at each charge that the defect held. A relaxation stops, often at its first step in the second functional, once it is predicted to gain under 4 meV more in the first or 8 meV in the second, and that gain is counted. One that runs out of steps may have up to 50 meV left. The size correction (after Kumagai and Oba) uses a static permittivity of 4.3 to 5.6 by axis. Of three sites it is on the one that is lowest at a charge of +1, by 0.26 and 0.51 eV in PBEsol. Its other charges were started only there, and on another site its levels may differ. Of the eight sites that O has, only three were calculated.", "VASP then ran DD-RSH-CAM on four of the defect's structures and on the perfect cell, with the atoms held. Those are the states that were stable in r²SCAN or might become so, and the hybrid hasn't tested any other charge. The valence-band top is the perfect cell's highest level, moved by r²SCAN's step from its k-point to the true top, and the gap of 9.4 eV is DD-RSH-CAM's by our DFT code. DD-RSH-CAM's share of exact exchange falls from 100% at short range to 41% at long range, which is the inverse of the crystal's electronic permittivity, and is half way between at 0.4 Å.", "In our tests on nine oxides of Zn, Cd or main-group metals, DD-RSH-CAM's gap was always wider than the measured one, by 0.7 eV on average. So this gap may be too wide, and levels may lie nearer one edge or both than is given.", "The remaining notes are on the crystal's structure and ground state.", "The gap in r²SCAN+rVV10 is typically 20 to 30% too narrow, by our tests."], "caution": "Some of these results are doubtful; see the notes after them.", "values": {"host_band_gap_eV": 9.36, "stable_charges": [1, -1], "transition_levels": [{"charges": "+1/-1", "above_valence_band_eV": 5.26, "below_conduction_band_eV": 4.1}]}, "structure": {"cell": {"a": 5.827, "b": 9.062, "c": 9.229, "alpha": 85.86, "beta": 77.03, "gamma": 87.71}, "sites": [["Na", "2i", 0.2012, 0.3996, 0.3808], ["C", "2i", 0.1155, 0.0143, 0.8091], ["C", "2i", 0.1696, 0.9446, 0.6597], ["C", "2i", 0.3363, 0.8088, 0.6459], ["P", "2i", 0.2363, 0.6614, 0.7929], ["P", "2i", 0.3518, 0.744, 0.457], ["O", "2i", 0.0177, 0.3701, 0.1955], ["O", "2i", 0.1587, 0.6387, 0.4594], ["O", "2i", 0.261, 0.7279, 0.942], ["O", "2i", 0.3567, 0.8772, 0.3472], ["O", "2i", 0.3603, 0.2997, 0.9727], ["O", "2i", 0.3962, 0.3389, 0.5783], ["O", "2i", 0.4133, 0.5331, 0.7595], ["O", "2i", 0.4305, 0.1597, 0.3411], ["N", "2i", 0.0133, 0.1656, 0.7876], ["H", "2i", -0.0154, 0.9519, 0.8908], ["H", "2i", 0.0045, 0.9144, 0.6333], ["H", "2i", 0.0432, 0.785, 0.113], ["H", "2i", 0.1352, 0.2316, 0.7167], ["H", "2i", 0.1321, 0.8414, 0.2604], ["H", "2i", 0.2483, 0.0284, 0.5735], ["H", "2i", 0.2291, 0.3285, 0.0559], ["H", "2i", 0.2725, 0.0255, 0.8525], ["H", "2i", 0.3809, 0.3856, 0.9002], ["H", "2i", 0.4251, 0.7161, 0.9705], ["H", "2i", 0.3958, 0.4235, 0.6462], ["H", "2i", 0.4124, 0.0509, 0.3424]], "relaxed_in": "r²SCAN+rVV10", "starting_structure": "a measured one from the Crystallography Open Database"}, "ground_state": {"method": "r²SCAN+rVV10", "program": "our DFT code", "energy_above_hull_meV_per_atom": 109, "magnetic_order": "none"}, "notes_on_the_results": {"notes": ["As the Fermi level rises through the gap, the defect's charge goes from +1 to −1. (+1/−1) lies 5.26 eV above the valence-band top and 4.10 eV below the conduction-band bottom. It takes more than one electron at once (negative U), and there the charge 0 lies 2.67 eV higher.", "Counting from the valence-band top, the study from r²SCAN+rVV10's energies, in HSE06's gap of 6.7 eV, has (+1/−1) at 3.23 eV. That puts (+1/−1) 3.44 eV below HSE06's conduction-band bottom.", "At a charge of +1, it has 3 H at 1.41 to 1.50 Å, where O had 3 H at 0.98 to 1.46 Å, and lies 0.3 Å off the site. At a charge of −1, it has 1 H at 1.00 Å, where O had 2 H at 0.99 Å (of which 2 H are now 2.66 Å away), and lies 2.2 Å off the site, and one H atom has moved 1.2 Å off its site.", "At a charge of +1, DD-RSH-CAM leaves a force of 1.7 eV/Å, net of any in the perfect cell, on an atom, so that state might gain up to some tenths of an eV by relaxing.", "At a charge of −1 it has moved so far that it is really an interstitial beside a vacancy. Only the nearest neighbours are listed, so longer bonds may be left out."]}, "run_times": {"this_property": ["Our DFT code, r²SCAN DFPT permittivity and Born charges with their ground state (54 atoms, 24 k-points, further k-points of its own for the field's response): 65 s on 16 vCPUs (AMD EPYC).", "Our DFT code, RPA@r²SCAN dielectric matrix at one q-point with its ground state (54 atoms, 2 k-points, 1,975 empty bands, 150 eV screening cutoff): 2.5 min on 16 vCPUs (Intel Xeon).", "Our DFT code, DD-RSH-CAM single point (54 atoms, 12 k-points): 99 s on 16 vCPUs (AMD EPYC).", "Our DFT code, r²SCAN single point, 2 runs (54 atoms): 8 s (24 k-points) and 18 s (84 k-points) on 16 vCPUs (AMD EPYC).", "Our DFT code, r²SCAN single point with band energies, 2 runs (54 atoms, 24 k-points): 17 s (bands at 29 k-points) and 20 s (bands at 85 k-points) on 16 vCPUs (AMD EPYC).", "Our DFT code, HSE06 single point (54 atoms, 12 k-points): 1.9 min on 16 vCPUs (AMD EPYC).", "Our DFT code, r²SCAN single point with band energies (54 atoms, 40 k-points, bands at 4 k-points): 12 s on 16 vCPUs (AMD EPYC).", "Our DFT code, r²SCAN DFPT Γ-point phonons, permittivity and Born charges with their ground state (54 atoms, 24 k-points, further k-points of its own for the field's response): 2.5 min on 16 vCPUs (AMD EPYC).", "pydefect, finite-size charge corrections, 35 runs: 2 to 4 s each on 4 vCPUs, summing to 95 s.", "Its runs, timed or not, include those on the perfect crystal, and the semilocal search for the defect's structures."]}}